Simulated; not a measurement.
{"step": "Ru(cyclo[CCHCHCHCH])* → Ru* + cyclo[CCHCHCHCH]*", "covered_by": "Si*, 14 in the cell, or 14.4 a nm²", "face": "CsCl-type RuSi(110)", "about": "Part of a network of reactions for the thermal atomic layer deposition of RuSi on itself. The slab was cut from the crystal at rev-vdW-DF2's lattice (a = 2.931 Å), and is 6.3 Å thick, with its lowest 50% of atoms held and Ru and Si outermost. In rev-vdW-DF2 it had the lowest surface energy of 8 endings of 5 low-index faces that aren't polar, each in its smallest cell, at chemical potentials midway between those of the film's equilibria with its two neighbouring solids. In rev-vdW-DF2's tests of this slab with Cl, CO and an adatom, a finer k-mesh than the energies' moved an energy of adsorption by up to 0.03 eV (1.5%), a wider cell (where the site was the same) by 0.02 eV (1.1%), and more held layers by 0.04 eV (2.2%), where the percentages are of those energies' mean size. The film is taken to be this form of the crystal, though it may grow in another, or be amorphous.", "method": "Plane-wave PAW DFT in our DFT code. rev-vdW-DF2 made the structures and vibrations, from starts that learned potentials proposed, and r²SCAN+rVV10, optB88-vdW and RPBE are single points on those structures. optB88-vdW is close kin to rev-vdW-DF2, so their agreement shows little. RPBE has no dispersion, so it binds large fragments too weakly, to the slab and to each other. A star marks what is adsorbed. Energies are electronic, with no zero-point energy unless they say so. PET-MAD ran with D3 dispersion. The slab is Ru32Si32, with its lowest 32 atoms held, in a cell of 0.97 nm² by 27.5 Å, with a dipole correction. Its k-mesh is 2×2 shifted for structures and 3×3 for energies, which are extrapolated from a Gaussian smearing of 0.2 eV. Each energy had a search for lower electronic states. rev-vdW-DF2's also tested for a magnet, and the other methods have spin only where it found one. In a bond or a structure the slab's atoms are marked (s) and the layer's (l), and z is from the slab's highest atom under the layer alone. Atoms count as bonded within 1.22 times the sum of their covalent radii plus 0.1 Å, and hollows of different stacking aren't told apart. Wavenumbers are with the slab held still, so by the reduced mass the stretch of a bond to one of its atoms is too low, by up to about half where that atom is much the lighter. The layer is held still too, so the stretch of a heavy atom's bond to one of its light atoms can be several times too low. The layer serves as the surface. Its atoms stay near their places in the lowest arrangement found in which all touch the slab, and none of the slab's moves by over about 1.8 Å. Each energy is taken against that layer alone. Whatever the equation names is added to the whole layer. Whether such a layer would form, or last at a process's temperature, isn't tested here. Each reactant and product is at its lowest found, in a cell of its own with the whole layer.", "the_layer_alone_in_rev-vdW-DF2": {"copies_by_their_bonds": {"Si to 1 Ru and 1 Si": 10, "Si to 2 Ru and 1 Si": 4}, "contacts_of_bonding_length_between_copies": {"Si–Si": 22}}, "search": "The learned potential PET-MAD began 32 scans, and refined the lowest. DFT tried 2 of its lowest paths, and a lower one may exist. Moves between sites are taken to be faster than the step.", "known_errors": ["Against 15 barriers of small molecules on Ru, Rh, Ir and NiAl, derived from measurements (three are those of functionals that match molecular beams, one of them RPBE), the mean absolute error was 0.41 eV (46% of the mean size) in rev-vdW-DF2, 0.50 (55%) in r²SCAN+rVV10, 0.35 (39%) in optB88-vdW and 0.16 (18%) in RPBE. On average rev-vdW-DF2 put the 7 from the gas 0.56 eV (77%) too low, the 5 splittings on the surface 0.29 eV (31%) too low and the 3 recombinations 0.28 eV (22%) too high. In rev-vdW-DF2, 29 differences between them of over 0.2 eV (0.87 on average) were 58% off, and 86% had the right sign. So rev-vdW-DF2 missed our pass mark (0.2 eV and 25%, with differences under 50% off and 85% right in sign). RPBE met it. Trends between faces are barely tested. No measured case had a halogen, a precursor or a large ligand, or was on Mo or a silicide.", "In all 26 whole reactions that were checked against tabulated enthalpies (of metal halides, carbonyls and RuO₄), all four methods put the way from the gaseous precursor to the film too far uphill, by a mean 1.6 to 1.9 eV a molecule (47% to 57% of the mean size). Their spread doesn't show this error, and how it's shared among the steps is unknown.", "That check is of clean faces. Among spectators only two values were checked, water's binding among O on Ru and CO's barrier to burning among O on Rh (with 0.44 of a layer, against the measured 0.5), and the mean absolute error was 0.18 eV (20% of the mean size) in rev-vdW-DF2, 0.33 (37%) in r²SCAN+rVV10, 0.18 (21%) in optB88-vdW and 0.27 (30%) in RPBE. These are too few for a pass.", "A lower arrangement may exist. A fragment that is no step's reactant has seldom had such a start.", "Of 161 random states and tops on covered faces, a search twice as long from another seed found one lower by over 0.1 eV for 29 (18%), by 1.12 eV at most, and only a higher one for 25. It found one for 1 of the 2 that had none.", "In 14 random cases with no spin in the narrower cells, VASP's r²SCAN+rVV10 gave the saddles' heights over their two ends within 0.008 eV of this program's on average (1.0% of their mean size), and 0.04 eV at worst."], "outcome": "On the lowest proposed path DFT couldn't converge this step's saddle, so the barrier is only an estimate, which may be too high or too low. The top is no stationary point: DFT relaxed it with its reacting coordinates held where PET-MAD's path was highest, and with springs on any other bond within the adsorbate that was about to part. ", "reaction_energy_eV": {"covered": {"rev-vdW-DF2": 0.11, "r²SCAN+rVV10": 0.22, "optB88-vdW": 0.04, "RPBE": 0.32, "range": "0.28 eV, 162% of their mean size (0.18 eV without RPBE)", "signs": "agree"}, "clean": {"rev-vdW-DF2": 1.29, "r²SCAN+rVV10": 1.18, "optB88-vdW": 1.15, "RPBE": 1.38}}, "in_rev-vdW-DF2": {"apart": {"Ru(cyclo[CCHCHCHCH])*": "Ru to 4 Si; C to 1 Si", "Ru*": "Ru to 2 Ru and 6 Si", "cyclo[CCHCHCHCH]*": "C to 2 Si"}, "at_the_top": {"bonds_to_the_slab_Å": {"Ru1–Si(l)": [2.25, 2.26, 2.31, 2.37], "Ru1–Ru(s)": [3.05], "C2–Si(l)": [1.86, 2.42]}, "own_bonds_Å": {"C2–C3": 1.46, "C3–C5": 1.38, "C5–C7": 1.44, "C2–C9": 1.47, "C7–C9": 1.38}, "bader_charge_e": -2.02, "bader_charges_e": {"Ru1": -0.98, "C2": -0.91, "C3": -0.07, "C5": -0.04, "C7": -0.04, "C9": -0.07}, "work_function_eV": {"the_layer_alone": 4.31, "with_it": 4.54}, "wavenumbers_cm-1": "31i 56 89 135 154 203 224 231 251 556 579 692 712 796 842 852 875 988 1026 1057 1108 1137 1260 1352 1376 1478 3104 3112 3123 3132", "structure_Å": "Ru1 0.00 0.00 3.01; C2 -3.22 -1.35 4.47; C3 -4.55 -1.23 5.06; H4 -5.25 -0.41 4.88; C5 -4.73 -2.26 5.96; H6 -5.62 -2.44 6.55; C7 -3.52 -3.06 6.00; H8 -3.38 -3.95 6.60; C9 -2.60 -2.50 5.14; H10 -1.59 -2.85 4.95; Ru(s) -0.47 0.01 -0.01; Si(l) -0.78 -1.79 1.87; Si(l) -2.28 -0.18 3.38; Si(l) 1.99 1.13 2.40; Si(l) -0.52 2.04 2.21; Si(l) -3.36 -2.42 2.30"}}, "notes": ["On the clean face's lowest proposed path DFT found no saddle, as it only rises towards the products, so there is no top to compare."], "doubts": ["Some of these results are doubtful; see the notes after them."], "notes_on_the_results": {"doubts": ["Ru(cyclo[CCHCHCHCH])* moves an atom of the slab or the layer by 1.21 Å, so it doesn't simply lie on the face as that was cut.", "In rev-vdW-DF2 1 of 4 starts of Ru(cyclo[CCHCHCHCH])* didn't stay as they were. The lowest of those moved an atom of the surface by 1.7 Å, 0.12 eV above the given state.", "The top moves an atom of the slab or the layer by 1.27 Å, so it doesn't simply lie on the face as that was cut."]}, "run_times": ["a search for a fragment's layers with the learned potential PET-MAD (84 atoms): 1,604 s on 16 vCPUs (AMD EPYC).", "anneals by molecular dynamics, and relaxations with a learned potential, and not DFT (78 atoms): 102 s on one shared H100.", "relaxations with a learned potential, and not DFT (78 atoms): 2 s on one shared H100.", "rev-vdW-DF2 relaxation of a slab in our DFT code, 5 runs (78 atoms): 53 to 144 s each on 16 vCPUs (AMD EPYC, Intel Xeon).", "rev-vdW-DF2 single point on a slab in our DFT code, with a search for lower electronic states, 4 runs (78 to 88 atoms): 35 to 942 s each on 16 vCPUs (AMD EPYC, Intel Xeon).", "a search for a fragment's poses with the learned potential PET-MAD (88 atoms): 786 s on 16 vCPUs (AMD EPYC).", "a search for a step's saddles with the learned potential PET-MAD (88 atoms): 2,099 s on 16 vCPUs (Intel Xeon).", "rev-vdW-DF2 search for a saddle and its ends in our DFT code, with the learned potential PET-MAD choosing the steps (88 atoms): 8,483 s on 16 vCPUs (Intel Xeon).", "r²SCAN+rVV10 single point on a slab in our DFT code, with a search for lower electronic states, 2 runs (78 to 88 atoms): 101 to 134 s each on 16 vCPUs (AMD EPYC, Intel Xeon).", "optB88-vdW single point on a slab in our DFT code, with a search for lower electronic states, 2 runs (78 to 88 atoms): 30 to 40 s each on 16 vCPUs (AMD EPYC).", "RPBE single point on a slab in our DFT code, with a search for lower electronic states, 2 runs (78 to 88 atoms): 29 to 120 s each on 16 vCPUs (AMD EPYC, Intel Xeon).", "rev-vdW-DF2 force constants of an adsorbate by finite differences in our DFT code, 2 runs (88 atoms): 581 to 752 s each on 16 vCPUs (Intel Xeon)."]}